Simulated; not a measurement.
{"reaction": "Hf(OMe)4(CO) → Hf(OMe)4 + CO", "what": "Loss of CO from carbonyltetramethoxohafnium as a neutral molecule, in the gas", "ligands": {"OMe": "methoxo", "CO": "carbonyl"}, "about": "Each species is calculated as one uncharged molecule in vacuum, in its lowest form found, whatever its form in a real solid, liquid or vapour. Molecules are chosen to fill series, and some have never been made.", "series": ["Loss of CO from M(OMe)4(CO) as a neutral molecule, in the gas", "Loss of L from Hf(OMe)4L as a neutral molecule, in the gas", "Loss of CO from Hf(CO)Z4 as a neutral molecule, in the gas"], "method": {"program": "The DFT code, in Gaussian basis sets, with all electrons and scalar relativity (X2C).", "structures": "Shapes, conformers and spins were searched with the learned potential OrbMol-v2. The lowest few of each spin were then relaxed in PBE0-D3(BJ), which also gave the harmonic vibrations. That used x2c-TZVPPall on C and H, and the energies' basis on other atoms.", "energies": "Single points on those structures, each with a search for lower electronic states, in x2c-TZVPPall (quadruple zeta from K on) with added diffuse functions, and with no counterpoise correction. Open shells are unrestricted, and so is a singlet where that lowers it. Each species has the spin that is lowest in ωB97M-V, which is the main method. ωB97M(2) is a double hybrid.", "CCSD(T)": "On restricted Hartree–Fock orbitals, in x2c-TZVPPall, plus MP2's change on going to x2c-QZVPPall with added diffuse functions. Hf to Hg instead have cc-pwCVTZ-PP and cc-pwCVQZ-PP, with core potentials. The valence is correlated, with any shells just under it, and the rest is frozen. It isn't extrapolated to a complete basis.", "thermal_terms": "An ideal gas at 1 bar, of rigid rotors with PBE0-D3(BJ)'s unscaled harmonic vibrations. The entropy of modes under about 100 cm⁻¹ is damped by Grimme's formula. Only one conformer counts, so entropies and free energies of floppy molecules are rough. All the methods share these terms, and the spin–orbit shift.", "charges_and_bond_orders": "Intrinsic charges and spin populations come from the DFT code's own form of intrinsic atomic orbitals, and bond orders are Wiberg–Mayer indices in similar orbitals.", "spin_orbit_coupling": "Its shift is that of self-consistent two-component PBE0, in a triple-zeta basis with spin–orbit core potentials on heavy atoms. A light degenerate radical has its first-order lowering instead, and a free F, Cl or Br atom has its hydride's shift plus that lowering (an atom's from the DFT code's built-in PBE atom)."}, "check_against_measurements": "This reaction counts as unchecked, as the check had too few cases like it. On 25 measured binding enthalpies of neutral ligands (mostly CO on transition metals, and amines and ethers on group 13), ωB97M-V is off by a mean of 13 kJ/mol (12%), and misses the marks that were set beforehand.", "check_of_the_search": "Of 139 random reactions that were searched again, with 2.5 times the effort and other random starts, 0 of 263 species and 2 of 32 saddles came out over 4 kJ/mol lower. The largest fall in a barrier was 41 kJ/mol (13%). The reaction enthalpies moved by a mean of 0.1 kJ/mol (0.04%). That leaves out 1 whose repeat hadn't ended.", "products_less_reactants": {"enthalpy_at_298_K_kJ_per_mol": {"ωB97M-V": 7.0, "PBE0-D3(BJ)": 8.0, "r²SCAN-D4": 9.1, "ωB97M(2)": 6.5, "CCSD(T)": 5.0}, "agreement": "The 5 values agree on its sign. They span 4 kJ/mol, or 59% of ωB97M-V's.", "its_parts_kJ_per_mol": {"ωB97M-V electronic energy": 10.6, "spin–orbit shift": 0.0, "PBE0-D3(BJ) zero-point energy": -1.9, "heating to 298 K": -1.6}, "PBE0-D3(BJ)_entropy_at_298_K_J_per_mol_K": 85, "ωB97M-V_Gibbs_energy_at_1_bar_kJ_per_mol": {"298 K": -18, "500 K": -38, "700 K": -58}, "D3(BJ)_dispersion's_part_of_PBE0's_value_kJ_per_mol": 9.0}, "the_broken_bond_in_PBE0-D3(BJ)": {"ligand": "CO", "distances_Å": {"Hf–C": 2.897}, "bond_order": 0.15, "relaxed_force_constant_N_per_m": 4, "ligand's_intrinsic_charge_e": 0.06, "ligand's_Bader_charge_e": 0.0, "electronic_energy_to_part_the_unrelaxed_fragments_kJ_per_mol": 18, "their_relaxation_afterwards_kJ_per_mol": {"the rest": -7, "the ligand": 0}}, "ceilings_on_the_rate": {"method": "A rough ceiling, as no path was searched: the equilibrium constant, times the rate at which the two products would rejoin if every collision of hard spheres 5 Å across did so, and at most kT/h. A barrier to rejoining, a change of spin or the need to line up makes the real rate lower, perhaps by powers of ten. It's the forward rate alone, in the high-pressure limit, so a small molecule at a reactor's pressure can be far slower, and a surface far faster. The rates aren't checked against measurements, and an error of 10 kJ/mol changes one 8-fold at 300 °C. The methods share their entropies, whose error can be tenfold too, and isn't in the spread.", "200 °C": "In every method it's at the cap that kT/h sets, 10^13.0 per s, so the energies don't limit it.", "300 °C": "In every method it's at the cap that kT/h sets, 10^13.1 per s, so the energies don't limit it.", "400 °C": "In every method it's at the cap that kT/h sets, 10^13.1 per s, so the energies don't limit it."}, "species": [{"species": "Hf(OMe)4(CO)", "name": "carbonyltetramethoxohafnium", "formula": "C5H12HfO5", "spin": "singlet", "starts_relaxed": {"by the learned potential": 48, "by DFT, until clearly higher": 3}, "in_PBE0-D3(BJ)": {"bonds_to_the_centre": [{"ligand": "OMe", "count": 3, "distances_Å": {"Hf–O": 1.924}, "bond_order": 0.94, "relaxed_force_constant_N_per_m": 336, "ligand's_intrinsic_charge_e": -0.41}, {"ligand": "OMe", "count": 1, "distances_Å": {"Hf–O": 1.911}, "bond_order": 0.98, "relaxed_force_constant_N_per_m": 403, "ligand's_intrinsic_charge_e": -0.37}, {"ligand": "CO", "count": 1, "distances_Å": {"Hf–C": 2.897}, "bond_order": 0.15, "relaxed_force_constant_N_per_m": 4, "ligand's_intrinsic_charge_e": 0.06}], "angles_degrees": {"C–Hf–O": [70, 75, 79, 175], "O–Hf–O": [105, 106, 112, 113, 114]}, "centre's_charge_e": {"intrinsic": 1.52, "Bader": 2.7}, "dipole_moment_D": 0.75, "highest_filled_level_eV": -7.4, "orbital_gap_eV": 6.48, "zero_point_energy_kJ_per_mol": 448.5, "entropy_at_298_K_J_per_mol_K": 643, "strongest_harmonic_infrared_bands_[cm⁻¹,km/mol]": [[488, 174], [1228, 2029], [2994, 469], [3052, 149], [3064, 209]], "atoms_Å": "Hf 0.000 0.000 0.000; C -0.894 0.733 3.071; O -0.594 0.600 1.729; H -1.977 0.787 3.226; H -0.513 -0.118 3.651; H -0.449 1.645 3.483; C 3.279 -0.326 -0.262; O 1.909 -0.173 -0.153; H 3.556 -0.683 -1.260; H 3.795 0.624 -0.088; H 3.654 -1.051 0.471; C -1.618 -2.635 -1.172; O -0.924 -1.577 -0.615; H -2.696 -2.438 -1.176; H -1.447 -3.558 -0.606; H -1.303 -2.812 -2.206; C -0.847 2.507 -1.952; O -0.491 1.397 -1.208; H -1.542 2.231 -2.752; H 0.034 2.968 -2.412; H -1.336 3.260 -1.323; C 0.692 -2.279 1.650; O 0.910 -3.349 1.908"}}, {"species": "Hf(OMe)4", "name": "tetramethoxohafnium", "formula": "C4H12HfO4", "spin": "singlet", "starts_relaxed": {"by the learned potential": 32, "by DFT, until clearly higher": 1}, "in_PBE0-D3(BJ)": {"bonds_to_the_centre": [{"ligand": "OMe", "count": 4, "distances_Å": {"Hf–O": 1.915}, "bond_order": 0.96, "relaxed_force_constant_N_per_m": 408, "ligand's_intrinsic_charge_e": -0.39}], "angles_degrees": {"O–Hf–O": [109, 110]}, "centre's_charge_e": {"intrinsic": 1.58, "Bader": 2.69}, "dipole_moment_D": 0.06, "highest_filled_level_eV": -7.51, "orbital_gap_eV": 7.24, "zero_point_energy_kJ_per_mol": 433.2, "entropy_at_298_K_J_per_mol_K": 530, "strongest_harmonic_infrared_bands_[cm⁻¹,km/mol]": [[210, 117], [489, 280], [1229, 2054], [3002, 508], [3067, 325]], "atoms_Å": "Hf 0.000 0.000 0.000; C -1.729 -0.359 2.786; O -1.004 -0.218 1.616; H -2.666 -0.895 2.602; H -1.158 -0.920 3.533; H -1.976 0.620 3.212; C -1.537 -1.519 -2.493; O -0.899 -0.893 -1.437; H -1.780 -0.801 -3.283; H -0.901 -2.298 -2.926; H -2.470 -1.989 -2.163; C 3.018 -1.276 0.395; O 1.749 -0.748 0.228; H 3.200 -2.086 -0.318; H 3.142 -1.680 1.406; H 3.783 -0.508 0.240; C 0.259 3.214 -0.699; O 0.148 1.866 -0.403; H 1.310 3.503 -0.807; H -0.257 3.451 -1.635; H -0.182 3.825 0.096"}}, {"species": "CO", "name": "carbon monoxide", "formula": "CO", "smiles": "[C-]#[O+]", "spin": "singlet"}], "run_times": ["search over shapes, conformers and spins, with the learned potential OrbMol-v2, 3 runs (2 to 23 atoms): 11 to 317 s each on 4 vCPUs (AMD EPYC, Intel Xeon).", "PBE0-D3(BJ) relaxations and vibrations, in the DFT code (23 atoms): 581 s on 16 vCPUs (AMD EPYC).", "single points in four functionals, with PBE0's charges and bond orders, in the DFT code (23 atoms): 131 s on 16 vCPUs (AMD EPYC).", "PBE0-D3(BJ) relaxations and vibrations, in the DFT code (21 atoms): 184 s on 8 vCPUs (AMD EPYC).", "single points in four functionals, with PBE0's charges and bond orders, in the DFT code (21 atoms): 114 s on 8 vCPUs (AMD EPYC).", "PBE0-D3(BJ) relaxations and vibrations, in the DFT code (2 atoms): 6 s on 4 vCPUs (AMD EPYC).", "single points in four functionals, with PBE0's charges and bond orders, in the DFT code (2 atoms): 9 s on 4 vCPUs (AMD EPYC).", "PBE0 single points without and with spin–orbit coupling, in the DFT code, 2 runs (21 to 23 atoms): 9 to 26 s each on 8 vCPUs (AMD EPYC).", "CCSD(T) in a triple-zeta basis, and MP2 in a quadruple-zeta one, in the DFT code (23 atoms): 40 s on one H200.", "CCSD(T) in a triple-zeta basis, and MP2 in a quadruple-zeta one, in the DFT code (21 atoms): 528 s on 32 vCPUs (AMD EPYC).", "PBE0 single points without and with spin–orbit coupling, in the DFT code (2 atoms): 3 s on 4 vCPUs (AMD EPYC).", "CCSD(T) in a triple-zeta basis, and MP2 in a quadruple-zeta one, in the DFT code (2 atoms): 3 s on 4 vCPUs (AMD EPYC).", "PBE0-D3(BJ) single points of the two unrelaxed fragments, in the DFT code (21 atoms): 36 s on 8 vCPUs (AMD EPYC)."]}